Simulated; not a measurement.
{"formula": "IrSiS", "space_group": "P2_1", "property": "Raman spectrum", "method": {"name": "harmonic modes at Γ, from force constants, Born charges and Raman tensors by perturbation theory in r²SCAN, with Placzek's formula for a powder's areas at 532 nm and 300 K, off resonance", "program": "The DFT code, with our own scripts for the modes, their symmetries and their areas", "known_error": "In our tests on 40 insulators, half of 110 measured Raman lines were met within 1.4%, and nine in ten within 7%; the line of largest area was the one that is measured strongest in 8 of 10 crystals (whose spectra we took from memory), and no efficiency was set against a measured one."}, "notes": ["Strongest means of largest area. Widths aren't calculated, and a narrow line may stand taller.", "Only a few kinds of bond are examined in naming a mode's motion, so it may also stretch others.", "Stability away from Γ wasn't calculated.", "The values leave out spin–orbit coupling."], "caution": "Some of these results are doubtful; see the notes after them.", "structure": {"cell": {"a": 5.876, "b": 5.864, "c": 5.974, "beta": 112.9}, "sites": [["Ir", "2a", 0.2221, 0, 0.4557], ["Ir", "2a", 0.2284, 0.5012, 0.956], ["Si", "2a", 0.162, 0.8666, 0.0631], ["Si", "2a", 0.3447, 0.3718, 0.3783], ["S", "2a", 0.1656, 0.6138, 0.5585], ["S", "2a", 0.3459, 0.1054, 0.877]], "relaxed_in": "r²SCAN", "starting_structure": "a calculated one from the Alexandria database"}, "values": {"lines_allowed_by_symmetry": 33, "strongest_line_cm-1": 416, "strongest_line_percent_of_area": 23, "strongest_line_efficiency_1e-9_per_cm_per_sr": 3500, "total_efficiency_1e-9_per_cm_per_sr": 15000, "lines": [{"frequency_cm-1": 127, "symmetry": "A", "area_percent_of_strongest": 6, "kinetic_energy_and_motion": "Ir 93%"}, {"frequency_cm-1": 129, "symmetry": "B", "area_percent_of_strongest": 5, "kinetic_energy_and_motion": "Ir 86%"}, {"frequency_cm-1": 137, "symmetry": "A", "area_percent_of_strongest": 3, "kinetic_energy_and_motion": "Ir 83%"}, {"frequency_cm-1": 139, "symmetry": "B", "area_percent_of_strongest": 2, "kinetic_energy_and_motion": "Ir 89%"}, {"frequency_cm-1": 142, "symmetry": "A", "area_percent_of_strongest": 2, "kinetic_energy_and_motion": "Ir 92%"}, {"frequency_cm-1": 145, "symmetry": "A", "area_percent_of_strongest": 20, "kinetic_energy_and_motion": "Ir 89%"}, {"frequency_cm-1": 163, "symmetry": "B", "area_percent_of_strongest": 1, "kinetic_energy_and_motion": "Ir 99%"}, {"frequency_cm-1": 196, "symmetry": "A", "area_percent_of_strongest": 25, "kinetic_energy_and_motion": "Ir 93%"}, {"frequency_cm-1": 201, "symmetry": "B", "area_percent_of_strongest": 2, "kinetic_energy_and_motion": "Ir 97%"}, {"frequency_cm-1": 268, "symmetry": "A", "area_percent_of_strongest": 10, "kinetic_energy_and_motion": "Si 56%, S 30%"}, {"frequency_cm-1": 270, "symmetry": "B", "area_percent_of_strongest": 4, "kinetic_energy_and_motion": "Si 49%, S 37%"}, {"frequency_cm-1": 276, "symmetry": "A", "area_percent_of_strongest": 4, "kinetic_energy_and_motion": "Si 62%, S 29%"}, {"frequency_cm-1": 280, "symmetry": "A", "area_percent_of_strongest": 10, "kinetic_energy_and_motion": "Si 62%, S 25%"}, {"frequency_cm-1": 287, "symmetry": "B", "area_percent_of_strongest": 5, "kinetic_energy_and_motion": "Si 74%, Ir 16%; stretches Ir–Si"}, {"frequency_cm-1": 295, "symmetry": "B", "area_percent_of_strongest": 6, "kinetic_energy_and_motion": "S 58%, Si 26%, Ir 17%"}, {"frequency_cm-1": 298, "symmetry": "A", "area_percent_of_strongest": 53, "kinetic_energy_and_motion": "S 87%"}, {"frequency_cm-1": 313, "symmetry": "B", "area_percent_of_strongest": 5, "kinetic_energy_and_motion": "S 72%, Si 21%"}, {"frequency_cm-1": 319, "symmetry": "A", "area_percent_of_strongest": 14, "kinetic_energy_and_motion": "S 90%"}, {"frequency_cm-1": 325, "symmetry": "B", "area_percent_of_strongest": 4, "kinetic_energy_and_motion": "S 81%"}, {"frequency_cm-1": 350, "symmetry": "B", "area_percent_of_strongest": 13, "kinetic_energy_and_motion": "Si 63%, S 32%; stretches Ir–Si"}, {"frequency_cm-1": 351, "symmetry": "A", "area_percent_of_strongest": 5, "kinetic_energy_and_motion": "Si 60%, S 33%; stretches Ir–Si"}, {"frequency_cm-1": 367, "symmetry": "A", "area_percent_of_strongest": 33, "kinetic_energy_and_motion": "Si 70%, S 25%; stretches Ir–Si"}, {"frequency_cm-1": 374, "symmetry": "B", "area_percent_of_strongest": 17, "kinetic_energy_and_motion": "Si 49%, S 45%; stretches Ir–Si"}, {"frequency_cm-1": 377, "symmetry": "A", "area_percent_of_strongest": 14, "kinetic_energy_and_motion": "S 54%, Si 45%; stretches Si–S"}, {"frequency_cm-1": 379, "symmetry": "B", "area_percent_of_strongest": 8, "kinetic_energy_and_motion": "S 64%, Si 34%"}, {"frequency_cm-1": 381, "symmetry": "A", "area_percent_of_strongest": 39, "kinetic_energy_and_motion": "S 77%, Si 19%"}, {"frequency_cm-1": 394, "symmetry": "B", "area_percent_of_strongest": 3, "kinetic_energy_and_motion": "Si 51%, S 48%; stretches Si–S"}, {"frequency_cm-1": 398, "symmetry": "A", "area_percent_of_strongest": 13, "kinetic_energy_and_motion": "Si 60%, S 39%; stretches Ir–Si and Si–S"}, {"frequency_cm-1": 416, "symmetry": "A", "area_percent_of_strongest": 100, "kinetic_energy_and_motion": "S 66%, Si 33%; stretches Si–S"}, {"frequency_cm-1": 431, "symmetry": "B", "area_percent_of_strongest": 2, "kinetic_energy_and_motion": "Si 51%, S 49%; stretches Si–S"}, {"frequency_cm-1": 441, "symmetry": "B", "area_percent_of_strongest": 4, "kinetic_energy_and_motion": "S 55%, Si 44%"}, {"frequency_cm-1": 475, "symmetry": "A", "area_percent_of_strongest": 8, "kinetic_energy_and_motion": "Si 92%; stretches Ir–Si"}, {"frequency_cm-1": 508, "symmetry": "B", "area_percent_of_strongest": "<1", "kinetic_energy_and_motion": "Si 87%; stretches Ir–Si"}], "optical_modes_by_where_symmetry_allows_them": {"Raman and infrared": "17A + 16B"}, "mean_electronic_permittivity": 14.08}, "ground_state": {"method": "r²SCAN", "program": "dft", "energy_above_hull_meV_per_atom": 41, "magnetic_order": "none"}, "notes_on_the_results": {"notes": ["In the vibration at 416 cm⁻¹, with the largest move of an atom taken as 0.1 Å, the first-order changes of length include 0.00 to +0.13 Å for Si–S (2.27 to 2.30 Å long, and changing most at 2.27), −0.05 to +0.03 Å for Ir–Si (2.31 to 2.46 Å long, and changing most at 2.46) and −0.08 to +0.03 Å for Ir–S (2.34 to 2.52 Å long, and changing most at 2.35).", "For the three strongest lines, the sites with at least 15% of the kinetic energy are: S1 (64%) and Si2 (29%) in the A line at 416 cm⁻¹; S2 (82%) in the A line at 298 cm⁻¹; S2 (43%) and S1 (34%) in the A line at 381 cm⁻¹. An element's sites are numbered in the structure's order.", "With a least direct gap of only 1.33 eV in r²SCAN, the Raman strengths are rough, and in our test a gap of 1.2 eV gave ZnO the wrong strongest line. They grow fast as a gap narrows, so any error in the gap shows in them, and a laser of 2.33 eV that is near the real gap, or above it, gives other strengths, by resonance.", "Polar modes are given at their transverse frequencies, with only the Raman area that is scattered within about 15 cm⁻¹ of those. Their longitudinal and oblique waves scatter at other frequencies, up to 528 cm⁻¹, and are left out of the lines, the total and the shares.", "The remaining notes are on the crystal's structure and ground state.", "The crystal lies 41 meV per atom above another structure of this formula, one built by analogy with a form of IrSiTe, in space group P2_1/c.", "At its size, the gap in r²SCAN is typically 20 to 40% too narrow, by our tests, and can be under half the real one."]}, "run_times": {"this_property": ["r²SCAN DFPT Γ-point phonons, permittivity and Born charges with their ground state (12 atoms, 128 k-points, further k-points of its own for the field's response): 2.3 min on 16 vCPUs (Intel Xeon).", "r²SCAN DFPT Raman tensors and χ⁽²⁾ with their ground state (12 atoms, 4×4×4 k-mesh, 7×7×7 k-mesh for the density and further k-points of its own for the field's response): 7.4 min on 16 vCPUs (Intel Xeon).", "Together these used 2.6 vCPU-hours."]}}